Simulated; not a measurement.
{"material": "amorphous SiO₂/largely crystalline HfO₂ with an oxide layer of 75% Gd and 25% Ca", "family": "dipole layers between amorphous silica and largely crystalline hafnia", "design": {"dopant": "Gd", "codopant": "Ca", "share": 25}, "added_cations_1e14_per_cm2": {"Ca": 1.81, "Gd": 5.44}, "method": "Learned potentials made this structure. NEP89 quenched the two films, and PET-MAD relaxed them, and then, with every mass set to 25 u, melted the middle of the stack at 5000 K, held it at 3200 K for 4.5 ps, cooled it to 1400 K in 9 ps and then to 100 K, and relaxed it. r²SCAN in VASP at 420 eV (PAW, Γ point, dipole correction) then relaxed it for up to 12 steps, towards 0.12 eV/Å. Atoms tagged 0 stayed where the potentials put them, and those tagged 2 moved as one body. A threshold shift is the vacuum step of a blank, which is the same stack with a layer of HfO₂, less this stack's. The learned potential is poor for open 4f shells, so it melted Y in place of Gd, and only the DFT relaxation tells the two apart. There Gd is trivalent, with its 4f electrons held in the core, so their levels are left out of the gap. Our DFT code has no PAW file of Eu, Gd or Yb with 4f in the core, so VASP calculated these cells. The undoped ones are our DFT code's.", "check_against_measurements": "This method missed its check: for six elements, differences between mean shifts were 0.32 V off, where 0.25 was allowed and predicting no change gives 0.44. That supports a large change's direction, and not its size. The other quantities are unchecked. No measured shift was compared for Ca. Measured with Gd alone, in other stacks: about −0.35 V from a cap of unknown dose, though +0.11 V without the gate's silicon overlayer (Caraveo-Frescas et al., Applied Physics Letters, 2012).", "limits": "There is no silicon channel, gate metal or fixed charge, and the layer was put at the interface by hand. The potentials have no explicit long-range electrostatics. PET-MAD's energies favour large dipoles more than r²SCAN's do, so it probably exaggerates differences between layers. The slab's free faces can set its gap. The melt's height is fixed by an assumed volume for each oxide, which the added thickness mostly repeats.", "note": "This is one small glass. Its step scatters from glass to glass by 0.6 to 1.2 V, depending on the layer, so only the mean of many is a prediction. A state's shares are of its weight inside VASP's PAW spheres, and another division would give other shares.", "zero_of_the_shifts": "The blank only adds HfO₂ to HfO₂, which should shift nothing, yet its vacuum step lies 0.26 ± 0.05 V from that of the stack with no layer, for an unknown cause. So the zero of these shifts is unsure by about that much, and those from the blank were mostly more negative than the measured ones.", "threshold_shift_of_all_cells_V": {"mean": -0.67, "standard_error": 0.079, "cells": 127, "mean_from_the_stack_with_no_layer": -0.409}, "r2SCAN": {"vacuum_step_hafnia_less_silica_eV": -1.313, "slab_gap_eV": 4.19, "highest_filled_state_shares": {"O": 0.95, "Si": 0.01, "Hf": 0.0, "Ca": 0.0, "Gd": 0.04}, "lowest_empty_state_shares": {"O": 0.13, "Si": 0.0, "Hf": 0.86, "Ca": 0.0, "Gd": 0.0}, "threshold_shift_V": -0.548, "largest_force_left_eV_per_angstrom": 0.609, "dopants": {"Ca": {"effective_coordination_number": 5.2, "oxygen_bond_angstrom": 2.401, "share_of_its_oxygens_on_Si": 0.45, "share_of_its_oxygens_on_Hf": 0.64}, "Gd": {"effective_coordination_number": 5.16, "oxygen_bond_angstrom": 2.284, "share_of_its_oxygens_on_Si": 0.55, "share_of_its_oxygens_on_Hf": 0.55}}, "Si_O_Si_bridges": 41, "oxygens_on_one_Si": 14, "O_O_bonds": 0}, "structure_from_the_learned_potentials": {"cell_angstrom": [10.5, 10.5, 29.0], "elements": "O O O O Si O Si O O O O O Si O O Si Si Si O Si Si O O O Si O Si O O Si O O O Si O O O O O Si Si O O Si O O O O O Si Si O O O O O O Si Si O Si O O O Si Si O O Si O O Si O Hf Hf O O O O O O O O O O O O Hf O O Hf Hf O O O Hf Hf O O Hf O Hf Hf O Hf Hf Hf Hf O O Hf O Hf O O O O O O O O O O Hf O O O O Hf Hf Hf Hf O O O O Hf O Hf O O Hf O O O Ca O Gd Gd O O O Gd Ca O O O Gd O Gd Gd O O", "tags": "0100111100100001010001101111000100100000111011001000101111110001101011012121122222111221122212221112111211211122221211112111212221121222222121111111111111111111111", "positions_angstrom": [[7.958, 3.794, 7.64], [6.03, 8.497, 10.058], [5.118, 6.359, 5.34], [9.864, 5.05, 6.089], [2.886, 9.712, 9.54], [0.912, 2.907, 9.881], [4.522, 4.432, 10.166], [7.274, 9.143, 14.52], [9.252, 0.925, 7.791], [0.346, 1.408, 5.658], [4.161, 4.205, 11.752], [6.62, 9.999, 7.654], [1.799, 3.466, 8.602], [5.679, 4.941, 7.428], [5.818, 0.955, 5.48], [9.668, 6.71, 12.18], [1.825, 1.175, 6.336], [6.576, 7.857, 15.245], [1.164, 7.209, 6.546], [4.845, 2.131, 6.031], [5.746, 4.946, 5.796], [5.948, 3.67, 9.689], [2.265, 3.338, 15.723], [1.703, 10.051, 6.341], [1.153, 1.379, 10.45], [6.834, 6.425, 14.548], [8.648, 9.248, 13.609], [4.9, 5.998, 9.847], [5.318, 7.782, 7.669], [0.31, 5.913, 7.12], [3.46, 8.271, 5.995], [1.789, 1.376, 11.955], [8.858, 8.914, 8.82], [5.643, 9.071, 8.602], [2.876, 9.232, 11.071], [2.117, 8.838, 8.42], [7.311, 4.863, 5.331], [4.976, 3.59, 5.279], [1.847, 2.175, 7.624], [2.095, 8.552, 6.821], [9.02, 7.345, 9.337], [7.314, 7.603, 16.689], [7.834, 0.694, 10.062], [9.296, 1.217, 6.161], [8.397, 10.433, 12.512], [3.26, 3.901, 9.236], [4.357, 10.012, 8.92], [9.771, 6.56, 8.146], [7.616, 6.605, 9.714], [6.4, 3.652, 8.112], [5.002, 7.804, 6.069], [8.697, 2.614, 5.585], [9.972, 7.227, 10.667], [8.28, 0.032, 5.612], [10.36, 0.39, 10.159], [6.125, 1.137, 12.212], [1.888, 7.787, 15.139], [9.069, 0.053, 9.167], [7.648, 1.065, 11.64], [0.591, 6.859, 13.009], [6.719, 10.214, 6.016], [3.318, 1.574, 5.758], [5.481, 2.404, 7.541], [9.058, 5.216, 12.241], [9.151, 3.716, 12.93], [8.514, 4.124, 6.143], [2.353, 0.74, 9.577], [6.064, 8.851, 5.392], [6.145, 6.891, 10.45], [0.178, 3.358, 13.095], [1.253, 4.799, 7.853], [1.392, 6.404, 14.428], [6.272, 2.45, 21.897], [8.953, 9.33, 19.534], [7.736, 2.448, 23.29], [9.773, 0.693, 19.965], [10.04, 6.059, 17.892], [1.018, 5.951, 21.9], [1.019, 9.455, 21.897], [1.021, 2.454, 21.907], [8.994, 9.464, 21.699], [3.783, 7.704, 23.656], [10.157, 9.178, 18.0], [4.809, 9.407, 17.851], [3.27, 9.7, 13.886], [6.589, 4.196, 23.719], [3.746, 9.465, 21.7], [3.318, 9.123, 15.789], [8.309, 3.805, 14.334], [3.781, 4.202, 23.667], [5.159, 7.699, 22.19], [7.741, 5.947, 23.289], [5.216, 3.834, 14.844], [1.344, 7.703, 23.709], [8.997, 2.451, 21.708], [5.153, 0.701, 22.189], [3.915, 2.287, 15.803], [5.237, 5.951, 18.246], [7.28, 2.124, 18.621], [10.403, 0.704, 22.192], [5.906, 1.256, 16.024], [6.234, 4.047, 18.429], [3.46, 9.447, 19.487], [6.594, 7.698, 23.715], [3.554, 5.884, 19.474], [6.163, 7.851, 18.372], [7.741, 9.452, 23.286], [5.958, 0.744, 18.004], [4.933, 0.694, 19.912], [7.263, 9.805, 18.56], [2.491, 5.951, 23.286], [6.268, 9.45, 21.9], [2.49, 2.452, 23.294], [9.028, 4.202, 23.663], [7.689, 4.343, 19.762], [1.337, 0.701, 23.718], [2.385, 0.747, 19.404], [10.329, 2.599, 17.908], [3.864, 1.904, 13.828], [10.221, 4.242, 20.097], [9.028, 0.7, 23.664], [7.722, 7.478, 19.539], [4.862, 4.151, 20.094], [8.994, 5.861, 19.627], [6.586, 0.701, 23.715], [8.68, 7.797, 12.834], [3.779, 0.704, 23.663], [1.34, 4.205, 23.721], [10.406, 7.704, 22.187], [9.115, 2.588, 19.473], [0.989, 7.613, 18.364], [10.405, 4.2, 22.195], [4.896, 7.825, 20.019], [8.996, 5.953, 21.703], [9.033, 7.705, 23.656], [3.748, 5.948, 21.703], [2.49, 9.455, 23.284], [3.746, 2.456, 21.708], [5.153, 4.197, 22.194], [7.503, 4.557, 17.087], [6.27, 5.946, 21.904], [3.492, 2.414, 19.659], [10.216, 7.64, 20.075], [6.04, 6.662, 12.011], [8.255, 2.544, 12.124], [1.285, 9.186, 12.985], [4.975, 8.015, 15.427], [1.097, 4.362, 17.31], [8.555, 5.662, 15.733], [0.342, 5.582, 15.35], [2.676, 5.561, 13.879], [2.46, 4.035, 19.189], [2.274, 3.374, 13.226], [0.935, 0.538, 17.615], [4.657, 2.582, 17.92], [2.383, 7.687, 19.868], [3.002, 0.582, 16.296], [6.576, 2.363, 14.215], [2.33, 6.159, 17.832], [4.953, 5.64, 13.539], [3.958, 0.388, 12.273], [2.28, 9.036, 17.698], [10.03, 9.515, 14.318]]}, "structure_after_r2SCAN": {"cell_angstrom": [10.5, 10.5, 29.0], "elements": "O O O O Si O Si O O O O O Si O O Si Si Si O Si Si O O O Si O Si O O Si O O O Si O O O O O Si Si O O Si O O O O O Si Si O O O O O O Si Si O Si O O O Si Si O O Si O O Si O Hf Hf O O O O O O O O O O O O Hf O O Hf Hf O O O Hf Hf O O Hf O Hf Hf O Hf Hf Hf Hf O O Hf O Hf O O O O O O O O O O Hf O O O O Hf Hf Hf Hf O O O O Hf O Hf O O Hf O O O Ca O Gd Gd O O O Gd Ca O O O Gd O Gd Gd O O", "tags": "0100111100100001010001101111000100100000111011001000101111110001101011012121122222111221122212221112111211211122221211112111212221121222222121111111111111111111111", "positions_angstrom": [[7.958, 3.794, 7.64], [6.035, 8.519, 10.057], [5.118, 6.359, 5.34], [9.864, 5.05, 6.089], [2.882, 9.709, 9.521], [0.932, 2.892, 9.886], [4.533, 4.45, 10.136], [7.319, 9.212, 14.359], [9.252, 0.925, 7.791], [0.346, 1.408, 5.658], [4.196, 4.225, 11.716], [6.62, 9.999, 7.654], [1.799, 3.466, 8.602], [5.679, 4.941, 7.428], [5.818, 0.955, 5.48], [9.723, 6.832, 12.132], [1.825, 1.175, 6.336], [6.669, 7.85, 14.977], [1.164, 7.209, 6.546], [4.845, 2.131, 6.031], [5.746, 4.946, 5.796], [5.96, 3.685, 9.684], [2.218, 3.226, 15.385], [1.703, 10.051, 6.341], [1.154, 1.355, 10.439], [7.054, 6.445, 14.287], [8.754, 9.475, 13.593], [4.898, 6.016, 9.802], [5.318, 7.782, 7.669], [0.31, 5.913, 7.12], [3.46, 8.271, 5.995], [1.748, 1.297, 11.948], [8.858, 8.914, 8.82], [5.643, 9.071, 8.602], [2.819, 9.186, 11.025], [2.117, 8.838, 8.42], [7.311, 4.863, 5.331], [4.976, 3.59, 5.279], [1.847, 2.175, 7.624], [2.095, 8.552, 6.821], [9.01, 7.345, 9.31], [7.329, 7.603, 16.446], [7.875, 0.674, 10.03], [9.296, 1.217, 6.161], [8.501, 10.772, 12.613], [3.268, 3.902, 9.217], [4.357, 10.012, 8.92], [9.771, 6.56, 8.146], [7.603, 6.618, 9.681], [6.4, 3.652, 8.112], [5.002, 7.804, 6.069], [8.697, 2.614, 5.585], [10.005, 7.195, 10.584], [8.28, 0.032, 5.612], [10.393, 0.345, 10.118], [6.173, 1.191, 12.044], [1.94, 7.804, 14.945], [9.095, 0.03, 9.14], [7.715, 1.215, 11.544], [0.679, 6.922, 12.868], [6.719, 10.214, 6.016], [3.318, 1.574, 5.758], [5.481, 2.404, 7.541], [9.0, 5.395, 12.354], [9.131, 3.801, 12.804], [8.514, 4.124, 6.143], [2.387, 0.75, 9.579], [6.064, 8.851, 5.392], [6.138, 6.906, 10.416], [0.158, 3.424, 12.805], [1.253, 4.799, 7.853], [1.466, 6.413, 14.254], [6.109, 2.243, 21.462], [8.818, 9.097, 19.151], [7.574, 2.241, 22.855], [9.595, 0.482, 19.557], [10.026, 5.92, 17.539], [0.856, 5.744, 21.465], [0.856, 9.248, 21.462], [0.858, 2.247, 21.472], [8.832, 9.257, 21.264], [3.62, 7.497, 23.221], [10.015, 8.964, 17.616], [4.688, 9.22, 17.446], [3.425, 9.673, 13.739], [6.426, 3.989, 23.284], [3.583, 9.258, 21.266], [3.401, 9.044, 15.615], [8.358, 3.699, 14.26], [3.618, 3.995, 23.232], [4.996, 7.492, 21.756], [7.578, 5.74, 22.854], [5.332, 3.775, 14.972], [1.181, 7.496, 23.274], [8.834, 2.244, 21.273], [4.99, 0.494, 21.754], [3.864, 2.18, 15.578], [5.132, 5.776, 17.872], [7.195, 1.995, 18.104], [10.24, 0.496, 21.757], [5.782, 1.016, 15.734], [6.134, 3.887, 18.196], [3.285, 9.283, 19.102], [6.431, 7.491, 23.28], [3.433, 5.738, 19.082], [6.045, 7.657, 18.029], [7.578, 9.245, 22.851], [5.852, 0.556, 17.702], [4.774, 0.507, 19.523], [7.089, 9.641, 18.315], [2.328, 5.744, 22.851], [6.105, 9.243, 21.466], [2.327, 2.245, 22.859], [8.866, 3.995, 23.228], [7.464, 4.04, 19.654], [1.174, 0.494, 23.283], [2.217, 0.565, 19.011], [10.159, 2.366, 17.479], [3.974, 1.947, 13.604], [10.055, 4.039, 19.627], [8.865, 0.493, 23.229], [7.566, 7.27, 19.195], [4.713, 3.978, 19.684], [8.746, 5.585, 19.137], [6.423, 0.494, 23.28], [8.891, 8.114, 12.677], [3.616, 0.496, 23.228], [1.178, 3.998, 23.286], [10.243, 7.496, 21.752], [8.983, 2.367, 19.07], [0.873, 7.446, 18.017], [10.242, 3.993, 21.76], [4.729, 7.634, 19.606], [8.833, 5.746, 21.268], [8.87, 7.498, 23.221], [3.586, 5.741, 21.268], [2.327, 9.248, 22.849], [3.583, 2.248, 21.274], [4.99, 3.99, 21.759], [7.699, 4.854, 17.337], [6.107, 5.739, 21.469], [3.315, 2.212, 19.267], [10.045, 7.41, 19.663], [6.015, 6.709, 11.974], [8.216, 2.75, 11.876], [1.342, 9.264, 12.933], [5.039, 7.848, 15.087], [1.004, 4.172, 17.029], [8.645, 5.616, 15.565], [0.398, 5.55, 15.097], [2.747, 5.559, 13.759], [2.325, 3.863, 18.856], [2.275, 3.406, 13.034], [0.723, 0.307, 17.008], [4.574, 2.406, 17.619], [2.23, 7.528, 19.529], [2.926, 0.477, 16.018], [6.577, 2.253, 14.083], [2.267, 6.02, 17.482], [5.015, 5.638, 13.565], [4.049, 0.347, 12.103], [2.167, 8.897, 17.379], [10.089, 9.768, 14.398]]}, "run_times": ["melt and quench of 2 cells with the learned potential PET-MAD, 64 runs (163 atoms): 2,271 to 5,568 s each on 4 vCPUs (AMD EPYC, Intel Xeon).", "r²SCAN relaxation in VASP, 127 runs (163 atoms): 936 to 10,244 s each on 16 vCPUs (AMD EPYC, Intel Xeon).", "HSE06 single point in VASP, 4 runs (163 atoms): 1,462 to 2,427 s each on 16 vCPUs (AMD EPYC, Intel Xeon)."]}